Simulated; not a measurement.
{"formula": "Ta2S", "space_group": "P4/nmm", "property": "electric field gradients and quadrupole couplings", "method": {"name": "r²SCAN+rVV10", "program": "dft", "known_error": "In our tests on 74 crystals, 83 quadrupole couplings of various elements lay typically 10% from the measured ones, and within 25% four times in five, though small ones can be far off."}, "notes": ["The gradients are for atoms at rest. Vzz is the tensor's principal value of largest size. A coupling is the size of eQVzz/h, for the isotope's tabulated quadrupole moment Q (Stone, IAEA, INDC(NDS)-0833, 2021). A site's number counts its element's sites in the structure's order.", "Spin–orbit coupling is left out, which can move the gradients at and beside Ta. In our tests it moved some heavy elements' by next to nothing, and Bi's in Bi₂Se₃ by over half."], "caution": "Some of these results are doubtful; see the notes after them.", "structure": {"origin_choice": 2, "cell": {"a": 3.309, "c": 9.259}, "sites": [["Ta", "2c", 0.25, 0.25, 0.0839], ["Ta", "2c", 0.25, 0.25, 0.7314], ["S", "2c", 0.25, 0.25, 0.3733]], "relaxed_in": "r²SCAN+rVV10", "starting_structure": "a calculated one from the Alexandria database"}, "values": {"sites": {"Ta1": {"Vzz_1e21_V_per_m2": 19.1, "asymmetry": 0.0, "isotope": "181Ta", "quadrupole_coupling_size_MHz": 1466, "highest_NQR_line_MHz": 314}, "Ta2": {"Vzz_1e21_V_per_m2": 3.18, "asymmetry": 0.0, "isotope": "181Ta", "quadrupole_coupling_size_MHz": 244, "highest_NQR_line_MHz": 52.3}, "S": {"Vzz_1e21_V_per_m2": 2.09, "asymmetry": 0.0, "Vzz_axis": "along c (towards a neighbouring Ta)", "isotope": "33S", "quadrupole_coupling_size_MHz": 3.51, "highest_NQR_line_MHz": 1.75}}}, "ground_state": {"method": "r²SCAN+rVV10", "program": "dft", "energy_above_hull_meV_per_atom": 50, "magnetic_order": "none"}, "notes_on_the_results": {"notes": ["By Löwdin's projections, S's p orbital along the axis of Vzz holds 1.50 electrons, and the two across it 1.50 each on average. These counts move charge from anions to cations, so they compare only between sites with like neighbours, and to about 0.03 electron. In our tests an imbalance of under 0.2 electron followed the gradient poorly.", "At Ta1 and Ta2, a coarser mesh of k-points may change the gradient by up to a quarter, or by 0.04 × 10²¹ V/m² where it is small.", "The remaining notes are on the crystal's structure and ground state.", "Another structure of this formula, a measured one (COD 2106954) in space group Pbcm, lies 28 meV per atom below the crystal.", "Spin–orbit coupling takes the ground state's density of states at the Fermi level from 0.61 to 0.48 per eV per atom."]}, "run_times": {"this_property": ["r²SCAN+rVV10 single point with electric field gradients (6 atoms, 3,888 k-points): 11 s on 16 vCPUs (AMD EPYC).", "r²SCAN+rVV10 single point with electric field gradients (6 atoms, 1,960 k-points): 16 s on 4 vCPUs (AMD EPYC).", "r²SCAN+rVV10 single point (6 atoms, 864 k-points): 12 s on 4 vCPUs (AMD EPYC).", "Together these used 4.8 vCPU-minutes."]}}